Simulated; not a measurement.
{"formula": "LiMo2O4", "space_group": "C2/c", "property": "a calculation that gave no result", "of": {"calculation": "magnetocrystalline anisotropy", "settings": {"functional": "r2SCAN", "self-consistent": false}}, "method": {"name": "magnetocrystalline anisotropy, for the crystal as relaxed in r²SCAN+U (U = 2.7 eV on Mo)", "program": "our DFT code"}, "notes": ["The remaining notes are on the crystal's structure and ground state.", "In r²SCAN+U, our DFT code puts Mo₂O₃, of which our lists have no measured sample, 0.2 eV per Mo below a mixture of Mo and MoO₂, with the metal at its fitted energy. VASP, whose U acts on other orbitals, puts it 0.1 eV above. So the energy of a reaction in which trivalent Mo changes its valence is unsure by a few tenths of an eV per Mo, which can bear on the energy above the hull.", "The gap in r²SCAN+U may be too narrow, but a U on Mo or W can also open a gap in a crystal that is really a metal.", "r²SCAN+U can choose the wrong magnetic order, or give one to a crystal that really has none."], "caution": "The crystal's structure or ground state is in some doubt; see the notes after the results.", "structure": {"cell": {"a": 8.701, "b": 8.674, "c": 6.09, "beta": 133.53}, "sites": [["Li", "4e", 0, 0.381, 0.25], ["Mo", "4a", 0, 0, 0], ["Mo", "4c", 0.25, 0.25, 0], ["O", "8f", -0.0062, 0.2458, 0.5221], ["O", "8f", 0.2354, 0.0169, 0.9814]], "relaxed_in": "r²SCAN+U (U = 2.7 eV on Mo)", "starting_structure": "a calculated one from the Materials Project"}, "ground_state": {"method": "r²SCAN+U", "program": "our DFT code", "energy_above_hull_meV_per_atom": 33, "magnetic_order": "antiferromagnetic"}, "notes_on_the_results": {"notes": ["The anisotropy is not settled, since second variation couldn't be solved, and self-consistent runs alone aren't made for an order of so low a symmetry. The finest k-mesh has 54 points, with a smearing of 0.05 eV.", "The remaining notes are on the crystal's structure and ground state.", "The crystal's structure is within 0.1 Å of space group Imma.", "Another structure of this formula, one built by analogy with a form of LiCr₂O₄, in space group Pnma, lies 19 meV per atom below the crystal.", "In its magnetic order, a distortion shifts atoms by up to 0.05 Å, which is averaged out in the structure that is given.", "A U works against bonds between atoms of Mo or W, and favours moments in their place. In this crystal, atoms of Mo or W have moments, and their polyhedra share edges or faces. Not all such neighbours really bond. But if these do, their moments, their couplings and the gap may be false, and a form with shorter bonds may be more stable. An oxide may also seem much more stable than it is: of 36 with such moments, the U lowered the energy above the hull in 28, and by over 100 meV per atom in 11."]}, "run_times": {"this_calculation": ["Our DFT code, r²SCAN single point with force-theorem magnetic anisotropy, stopped by an error (28 atoms, 36 k-points, spin-polarised): 2.1 min on 16 vCPUs (Intel Xeon).", "Our DFT code, r²SCAN single point, 2 runs (28 atoms, spin-polarised): 51 s (54 k-points) and 62 s (36 k-points) on 16 vCPUs (Intel Xeon).", "pymatgen, Ewald sums of magnetic dipoles: 2 s on 4 vCPUs (AMD EPYC).", "Together these used 65 vCPU-minutes."]}}